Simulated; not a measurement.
{"formula": "Ba5SrO6", "space_group": "C2/m", "property": "point defect", "of": {"defect": "Ba vacancy", "site": ["Ba", "4g", 0, 0.3355, 0]}, "method": {"name": "HSE06 supercell at one k-point, with the atoms held where r²SCAN left them after a search in PBEsol, and corrected for its size", "program": "VASP 6.6.1, with our DFT code for the band gap and the permittivities, and pydefect 0.10.1 for the correction", "known_error": "This sort of defect wasn't checked systematically, but donors' levels deeper than 0.1 eV were 0.3 eV from measured ones on average, and anion vacancies' 0.5 eV; it binds localised holes less deeply than our study in r²SCAN, by up to 2 eV in the widest gaps."}, "notes": ["Only the nearest neighbours are listed, so longer bonds may be left out.", "The remaining notes are on the crystal's structure and ground state.", "The gap in r²SCAN is typically 20 to 30% too narrow, by our tests."], "caution": "Some of these results are doubtful; see the notes after them.", "structure": {"cell": {"a": 6.717, "b": 11.636, "c": 6.706, "beta": 109.49}, "sites": [["Ba", "2a", 0, 0, 0], ["Ba", "4g", 0, 0.3355, 0], ["Ba", "4h", 0, 0.1672, 0.5], ["Sr", "2d", 0, 0.5, 0.5], ["O", "4i", 0.2611, 0, 0.7452], ["O", "8j", 0.2415, 0.3398, 0.7439]], "relaxed_in": "r²SCAN", "starting_structure": "a calculated one from the Alexandria database"}, "values": {"host_band_gap_eV": 3.48, "stable_charges": null, "transition_levels": [{"charges": "0/-1", "above_valence_band_eV": null, "below_conduction_band_eV": null}, {"charges": "-1/-2", "above_valence_band_eV": null, "below_conduction_band_eV": null}]}, "ground_state": {"method": "r²SCAN", "program": "our DFT code", "energy_above_hull_meV_per_atom": 13, "magnetic_order": "none"}, "notes_on_the_results": {"notes": ["Charges from +2 to −2 were calculated, in a supercell of 48 atoms whose images lie 10.3 Å apart. There, at one mean-value k-point, away from Γ, VASP relaxed 22 defect structures with PBEsol, and then, with r²SCAN, the best at each charge that the defect held. A relaxation stops, often at its first step in the second functional, once it is predicted to gain under 4 meV more in the first or 8 meV in the second, and that gain is counted. One that runs out of steps may have up to 50 meV left. The size correction (after Kumagai and Oba) uses a static permittivity of 47 to 50 by axis. Of three sites it is on the one that is lowest at a charge of −2, by 0.03 and 0.23 eV in PBEsol. Its other charges were started only there, and on another site its levels may differ.", "VASP then ran HSE06 on three of the defect's structures and on the perfect cell, with the atoms held. Those are the states that were stable in r²SCAN or might become so, and the hybrid hasn't tested any other charge. The valence-band top is the perfect cell's highest level, moved by r²SCAN's step from its k-point to the true top, and the gap of 3.5 eV is HSE06's by our DFT code.", "As the Fermi level rises through the gap, the defect's charge seems to go from 0 to −1, then −2. (0/−1) isn't settled: at a charge of −1, the study in r²SCAN, with self-interaction taken out, traps its hole, and the hybrid binds it less than that study does, and by under 0.6 eV if at all, on a structure from that study. The charge of 0 may not be stable at all, since the state at a charge of −1 may lie lower. (−1/−2) isn't settled: at a charge of −1, the study in r²SCAN, with self-interaction taken out, traps its hole, and the hybrid binds it less than that study does, and by under 0.6 eV if at all, on a structure from that study. Whatever that state's energy, the charges 0 and −2 cross 0.33 eV above the valence-band top and 3.15 eV below the conduction-band bottom. No positive state was found to be stable in the gap.", "Counting from the valence-band top, the study from r²SCAN's energies, in the same gap, has (0/−1) not settled; (−1/−2) at 0.70 eV. That study's energy at a charge of −1 isn't plain r²SCAN's, whose self-interaction tends to spread a carrier. The trapped hole's energy is taken from its orbital, as calculated in the same structure without that carrier.", "At a charge of −2, its 6 nearest O (at first 2.71 to 2.85 Å away) move about 0.25 Å outwards. At a charge of 0, one O atom nearby moves 1.1 Å towards the site, and then has 1 O at 1.53 Å, while one other O atom moves 1.1 Å towards the site.", "With self-interaction taken out, the study in r²SCAN traps a hole 0.70 eV from the valence-band top, at a charge of −1. Methods can differ by half an eV or more on such a carrier, even on one structure.", "At a charge of 0 or above, the vacancy's holes can bond the anions around it in many ways. So further starting structures brought those anions together, or moved one towards the empty site. The most promising new structures, if any, were also relaxed in r²SCAN, and count where it finds them clearly lower. A still lower one isn't ruled out. At a charge of +1, r²SCAN's own state would be stable. It is left out, since this method can't put a further hole's energy on the same footing as the trapped first one's, so the defect may well turn positive.", "These further numbers aren't settled. A state at a charge of −1 isn't counted, since a carrier is bound less than in r²SCAN with its self-interaction taken out. If it is counted, then by HSE06's own states, at 0, −1 and −2, (0/−1) lies 0.27 eV above the valence-band top, and (−1/−2) lies 0.38 eV above the valence-band top. The energy of so spread a hole depends on the cell. At its one k-point, the perfect crystal's highest filled level lies 0.05 eV below the valence-band top, and the hole gains up to 0.13 eV by exchange with itself.", "HSE06 often makes so wide a gap too narrow, by a few tenths of an eV or, in the widest, by over 2 eV, so levels may lie further from one edge or both than is given, and one just inside the true gap may be missed."]}, "run_times": {"this_property": ["Our DFT code, r²SCAN single point (12 atoms, 36 k-points): 8 s on 4 vCPUs (Intel Xeon 6975P-C).", "Our DFT code, HSE06 single point with band energies (12 atoms, 36 k-points, bands at 1 k-point): 40 s on 16 vCPUs (AMD EPYC).", "Our DFT code, r²SCAN single point with band energies (12 atoms, 100 k-points, bands at 4 k-points): 15 s on 4 vCPUs (Intel Xeon Platinum 8124M).", "Our DFT code, r²SCAN DFPT Γ-point phonons, permittivity and Born charges with their ground state (12 atoms, 4×4×4 k-mesh, further k-points of its own for the field's response): 95 s on 4 vCPUs (Intel Xeon 6975P-C).", "pydefect, finite-size charge corrections, 27 runs: 2 to 3 s each on 4 vCPUs (AMD EPYC), summing to 57 s.", "Its runs, timed or not, include those on the perfect crystal, and the semilocal search for the defect's structures."]}}